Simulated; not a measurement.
{"property": "core-level binding energies and their shifts (XPS)", "surface": "amorphous InGaZnO₄ with 6.9 OH per nm²", "species": "SiMe3Cl (chlorotrimethylsilane), adsorbed whole. Its Si is bonded to 1 O of the surface. It accepts 2 hydrogen bonds.", "structure_from": "r²SCAN+rVV10 in our DFT code relaxed it, after a search with a learned potential. It's the lowest structure found in which the adsorbate stays whole, but the search also met a lower product of a reaction. In that functional it lies at -0.83 eV from the clean slab and the free adsorbate.", "series": ["Core levels after adsorption of trimethylsilyl compounds, Me3SiX, on amorphous InGaZnO₄ with 6.9 OH per nm², changing the group X", "Core levels after adsorption of the methylchlorosilanes on amorphous InGaZnO₄ with 6.9 OH per nm², changing the number of Cl", "Core levels after adsorption of SiMe3Cl on hydroxylated amorphous oxides, changing the oxide"], "slab": "The slab was cut from a glass that the learned potential PET-MAD-S 1.6 quenched from the melt, and that r²SCAN+rVV10 relaxed to zero stress. Its lower part is held, and carries three split water molecules. That potential placed the water, and annealed the slab, and r²SCAN+rVV10 then chose among several forms. Here its cell has 55 O, 12 Zn, 12 In, 12 Ga, 23 H, Si, 3 C and Cl in all, on 1.16 nm², which makes 0.86 of the added species per nm². This is one patch of 1.2 nm² of one glass, whose sites differ from each other and from other patches'. The clean face is metastable, as a rearranged form of a slab of 105 atoms lies about 0.4 eV lower in r²SCAN+rVV10.", "definition": "A binding energy is the energy that takes one electron out of that atom's core shell, with the other electrons relaxed and the nuclei held, as in the main line of an X-ray photoelectron spectrum (XPS). It counts from the clean face's vacuum level, with the substrate's own lines held where they are on the clean face, as spectra are aligned in practice. A measured spectrum counts from the sample's Fermi level, and so lies several eV lower, so it's the distances between the lines here, the substrate's included, that compare with one. A shift is this line less the other, so that a positive one is a higher binding energy. Its initial-state part is the change in the depth of the shell's Kohn–Sham level without a hole, and its final-state part is the rest, which is negative where the hole is better screened. Satellites, multiplets and vibrations are left out.", "method": "Plane-wave PAW DFT in VASP 6.6.1, in r²SCAN, HSE06 and PBEsol, all on that one structure, with a cutoff of 450 eV, real-space projectors, Gaussian smearing of 0.05 eV, the Γ point, and the Coulomb kernel cut off across the vacuum. The PAW files are O, Zn, In_d, Ga_d, H, Si_GW, C and Cl_GW. Each energy is the difference of two self-consistent total energies, with and without the hole (ΔSCF). The hole is spherical and has no spin, and the rest of the core is frozen. The runs have no spin. The electron leaves the slab. Our own classical correction turns the thin slab, with a hole in every cell, into a thick solid with one hole. It treats the hole as a charge in a layered dielectric (after Komsa and Pasquarello, Phys. Rev. Lett. 110, 095505, 2013), whose permittivity is the slab's own answer to a field in r²SCAN. With a hole the bands' fillings are held, with few or no empty bands, so VASP's warnings of too few bands and of their order are expected. The energy is minimised until a step gains under 3 meV, or for at most 16 steps (twice, if those still gain over 30), in PBEsol from the ground state's orbitals, and then in each other functional from the last one's. That aims at the state which grows out of the ground state, though where the hole pulls an empty level down, electrons can drift into it. Charges are Bader's, from critic2, and count the hole's own. They're only a rough guide to a shift, since a hole makes its atom's basin swell, and the border between two atoms of one element moves easily. So a species' gain of Bader electrons overstates what the hole draws from the slab, most of all where its atom is bonded to the surface. A bond here is a distance within about 0.4 Å of the sum of two covalent radii.", "scale": "The calculation gives only differences, so each functional is made to match one measured line of each element, which no shift depends on: Si 2p3/2 at 107.1 eV in SiH4 gas (our estimate from the 107.3 eV that Ozaki et al., 2016 give for Si 2p, which we take for the doublet's centre); Cl 2p3/2 at 207.39 eV in HCl gas (as given by Beach, 1985); C 1s at 290.84 eV in CH4 gas (as given by Wang and Chong, 2025); O 1s at 539.9 eV in H2O gas (as given by Ozaki et al., 2016); Ga 2p3/2 at 1116.4 eV from the Fermi level in gallium (as given by the X-Ray Data Booklet), with HSE06 made to match r²SCAN on GaMe3 gas instead; In 3d5/2 at 443.9 eV from the Fermi level in indium (as given by the X-Ray Data Booklet), with HSE06 made to match r²SCAN on InMe3 gas instead; Zn 2p3/2 at 1021.8 eV from the Fermi level in zinc (as given by the X-Ray Data Booklet), with HSE06 made to match r²SCAN on ZnMe2 gas instead. ", "known_errors": "Our lab check was on OH, water and small molecules on oxides, half of them on TiO₂. r²SCAN missed 14 measured shifts between two lines of one element in one sample by 0.30 eV on average, or 11% of their mean size (HSE06 by 0.31 eV and PBEsol by 0.29 eV), and by 1.1 at most, and had the right sign in 14 of the 14 of 0.2 eV or more. It missed 4 distances between lines of unlike elements by 0.34 eV on average, or 0.16% (HSE06 by 0.26 eV and PBEsol by 0.53 eV), and by 0.5 at most. That met our own marks. It had no case like this one, with such a species on this sort of substrate, so these values' errors may be larger. The scale of Ga, In and Zn is set in a metallic crystal, and carries over to other materials less well. On such scales r²SCAN's binding energies of gases were off from measurements by -0.1 to +0.1 eV for Sn, -1.2 to -0.3 eV for Ti, -1.1 to -0.3 eV for Cr, +0.3 to +0.4 eV for Fe and +0.2 to +0.9 eV for Co (at most 0.3%), and no other element was tested. A distance between such a line and another element's has that error too, and shifts between like compounds should be surer. On the molecules by which we chose the PAW files, r²SCAN's shifts differed on average from those of all-electron PySCF, whose whole core relaxes, by 0.18 eV for Si (7%; 6 molecules; 0.11 eV in the final-state part alone), 0.09 eV for Cl (3%; 7 molecules; 0.03 eV in the final-state part alone), 0.05 eV for C (1%; 10 molecules; 0.03 eV in the final-state part alone), 0.03 eV for O (2%; 8 molecules; 0.05 eV in the final-state part alone), 0.04 eV for Ga (2%; 4 molecules; 0.29 eV in the final-state part alone), 0.04 eV for In (2%; 3 molecules; 0.08 eV in the final-state part alone) and 0.14 eV for Zn (6%; 3 molecules; 0.29 eV in the final-state part alone). In tests on a few insulators and semiconductors, a line moved by 0.03 eV on average and 0.16 at most with the holes twice as far apart, at the same coverage (21 holes, in PBEsol); by 0.03 eV on average and 0.10 at most with a thicker slab (9 holes, in PBEsol); by 0.01 eV on average and 0.08 at most with a finer k-mesh (15 holes, in PBEsol); by 0.03 eV on average and 0.13 at most with a cutoff of 600 eV and exact projectors (9 holes, in r²SCAN). Between our thin slabs of one compound, the distance of the substrate's own lines from each other varies by up to about 0.4 eV (0.7 in SrTiO₃). No shift of a surface species from a free molecule was checked against measurements, and such a one also has the error of the face's vacuum level. The lines are for this coverage, and include the field of the species in the other cells. In three PBEsol tests outside metals, a quarter of the coverage moved a line by 0.14 to 0.37 eV, or 14 to 27% of the species' change to the vacuum level. A line also depends on its structure: bonds 0.02 Å shorter moved one molecule's Hf 4f by 0.22 eV.", "doubts_on_the_structure": ["It counts as whole, but has 1 Si–Cl bond stretched by over 18%, and so has gone part of the way to a reaction."], "substrate": {"about": "Its own lines are of a hole on one atom near the clean slab's middle, which is only 5 Å under its outermost atoms, moved by their initial-state shifts to the mean of that element's atoms there.", "binding_energy_eV": {"In 3d5/2": {"r²SCAN": 448.97, "HSE06": 449.05, "PBEsol": 448.82}, "Ga 2p3/2": {"r²SCAN": 1121.72, "HSE06": 1121.84, "PBEsol": 1121.49}, "Zn 2p3/2": {"r²SCAN": 1025.85, "HSE06": 1025.97, "PBEsol": 1025.75}, "O 1s": {"r²SCAN": 534.55, "HSE06": 534.54, "PBEsol": 534.64}}, "standard_deviation_of_those_atoms'_levels_in_r²SCAN_eV": {"In": 0.35, "Ga": 0.36, "Zn": 0.21, "O": 0.43}, "electronic_permittivity_in_the_slab's_middle_in_r²SCAN": 4.0, "change_of_the_vacuum_level_from_the_clean_face's_in_r²SCAN_eV": 0.47}, "lines": [{"line": "Si 2p3/2", "atom": "Si1", "which_is": "Si in SiMe3Cl, bonded to 3 C, and to O of the surface", "atoms_like_it_with_itself": 1, "bond_lengths_ang": {"C": [1.87, 1.87, 1.87], "surface O": [1.86]}, "height_over_the_clean_face's_outermost_heavy_atom_ang": 0.7, "binding_energy_eV": {"r²SCAN": 105.78, "HSE06": 105.88, "PBEsol": 105.66}, "shifts": [{"from": "free SiMe3Cl's Si bonded to 3 C and Cl", "eV": {"r²SCAN": -1.13, "HSE06": -1.07, "PBEsol": -1.23}, "initial-state_part_in_r²SCAN_eV": -0.05, "final-state_part_in_r²SCAN_eV": -1.08}], "in_r²SCAN": {"bader_charge_without_and_with_the_hole_e": [2.8, 1.87], "species'_gain_of_bader_electrons_with_the_hole": 0.22, "correction_for_the_hole's_images_already_included_eV": 3.0}}, {"line": "Cl 2p3/2", "atom": "Cl2", "which_is": "Cl in SiMe3Cl (which has no bond to the surface)", "atoms_like_it_with_itself": 1, "hydrogen_bonds": ["accepted from O, 1.97 Å from the H", "accepted from O, 2.26 Å from the H"], "height_over_the_clean_face's_outermost_heavy_atom_ang": 1.3, "binding_energy_eV": {"r²SCAN": 202.4, "HSE06": 202.39, "PBEsol": 202.46}, "shifts": [{"from": "free SiMe3Cl's Cl bonded to Si", "eV": {"r²SCAN": -2.92, "HSE06": -2.91, "PBEsol": -2.86}, "initial-state_part_in_r²SCAN_eV": -1.53, "final-state_part_in_r²SCAN_eV": -1.39}], "in_r²SCAN": {"bader_charge_without_and_with_the_hole_e": [-0.74, 0.02], "species'_gain_of_bader_electrons_with_the_hole": 0.15, "correction_for_the_hole's_images_already_included_eV": 3.05}}, {"line": "C 1s", "atom": "C3", "which_is": "C in SiMe3Cl, bonded to 3 H and Si", "atoms_like_it_with_itself": 3, "bond_lengths_ang": {"H": [1.09, 1.09, 1.09], "Si": [1.87]}, "height_over_the_clean_face's_outermost_heavy_atom_ang": 0.9, "binding_energy_eV": {"r²SCAN": 288.74, "HSE06": 288.81, "PBEsol": 288.71}, "shifts": [{"from": "free SiMe3Cl's C bonded to 3 H and Si", "eV": {"r²SCAN": -1.4, "HSE06": -1.35, "PBEsol": -1.49}, "initial-state_part_in_r²SCAN_eV": -0.31, "final-state_part_in_r²SCAN_eV": -1.09}], "in_r²SCAN": {"bader_charge_without_and_with_the_hole_e": [-0.71, -1.41], "species'_gain_of_bader_electrons_with_the_hole": 0.09, "range_of_the_like_atoms'_initial-state_shifts_from_this_one_eV": [-0.15, 0.04], "correction_for_the_hole's_images_already_included_eV": 3.02}}, {"line": "O 1s", "atom": "O4", "which_is": "surface O bonded to H and Ga, and to Si of the species", "atoms_like_it_with_itself": 1, "bond_lengths_ang": {"H": [1.0], "Ga": [1.86], "species Si": [1.86]}, "hydrogen_bonds": ["donated to O, 1.65 Å from the H"], "height_over_the_clean_face's_outermost_heavy_atom_ang": 0.3, "binding_energy_eV": {"r²SCAN": 537.46, "HSE06": 537.48, "PBEsol": 537.38}, "shifts": [{"from": "the substrate's own line", "eV": {"r²SCAN": 2.91, "HSE06": 2.94, "PBEsol": 2.74}, "initial-state_part_in_r²SCAN_eV": 1.59, "final-state_part_in_r²SCAN_eV": 1.32}], "in_r²SCAN": {"bader_charge_without_and_with_the_hole_e": [-1.44, -0.9], "correction_for_the_hole's_images_already_included_eV": 2.89}}], "agreement_of_the_functionals": {"shifts_whose_sign_they_agree_on": 4, "shifts_whose_sign_they_disagree_on": 0, "their_mean_span": "0.14 eV, or 7% of the shifts' mean size"}, "clean_face's_top_atoms'_binding_energies_in_r²SCAN_eV": ["O bonded to H, Ga and In, 2.7 Å deep: 535.99", "O bonded to H, Ga and In, 0.3 Å deep: 537.20", "O bonded to H and Ga, 0.0 Å deep: 536.09", "O bonded to H and Ga, 0.4 Å deep: 536.46", "O bonded to H and 2 Zn, 1.8 Å deep: 536.45", "O bonded to H, In and Zn, 0.5 Å deep: 535.83"], "structure": {"about": "In Å, with z along the outward normal. The atoms with lines are numbered, and the rest of the species and the slab's nearest atoms follow.", "cell_ang": [[10.829, 0.0, 0.0], [0.318, 10.751, 0.0], [0.0, 0.0, 25.0]], "atoms": ["Si1 0.00 0.00 0.00", "Cl2 -2.21 -1.29 0.64", "C3 0.87 -1.64 0.22", "O4 1.54 0.96 -0.40", "C -0.78 0.39 -1.66", "H -0.78 1.48 -1.77", "H -0.16 0.02 -2.49", "H -1.80 0.04 -1.79", "H 1.96 -1.54 0.15", "H 0.63 -2.06 1.19", "H 0.54 -2.36 -0.54", "C -0.45 1.06 1.47", "H -0.54 0.43 2.36", "H 0.29 1.84 1.66", "H -1.42 1.52 1.32", "H 1.26 1.93 -0.45", "Ga 2.83 0.75 -1.72", "H -1.96 -2.18 -1.11", "H -4.25 -1.21 -0.33", "H -2.47 3.07 -1.61", "O 0.69 3.38 -1.00", "O -2.85 3.00 -2.49", "O 0.84 -2.75 -3.19", "O -2.11 -2.67 -1.96", "O -1.51 -1.13 -4.57", "H -3.82 1.56 -2.89", "Ga -1.04 -2.48 -3.44", "O 0.27 2.83 -4.01", "Zn -1.65 2.93 -4.07", "O 1.42 0.04 -4.99", "O 2.66 2.19 -2.85", "O -4.34 0.83 -3.31", "O 3.34 -0.80 -2.52", "Ga 1.38 3.51 -2.70", "O -4.92 -1.54 -0.97", "O 4.62 1.01 -1.28", "H 0.52 4.21 -0.55", "Ga 2.64 -2.35 -3.18", "In -3.45 -0.27 -4.93"]}, "run_times": ["the ground state of a slab in VASP, in PBEsol and then r²SCAN and then HSE06, with its answer to a field (119 atoms): 3,355 s on 16 vCPUs (AMD EPYC).", "a core hole of a slab in VASP, in PBEsol and then r²SCAN and then HSE06, 4 runs (119 atoms): 751 to 1,321 s each on 16 vCPUs (AMD EPYC, Intel Xeon)."]}